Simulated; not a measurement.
{"formula": "MnSe", "space_group": "Amm2", "property": "band gap", "method": {"name": "HSE06, without phonons or spin–orbit coupling", "program": "dft", "known_error": "In our tests on eight chalcogenides of divalent manganese, HSE06 missed the measured gap by 0.3 eV on average, and was about 1 eV too narrow in the one oxide."}, "notes": ["Whether the gap is direct is judged in the zone of the magnetic cell, which is twice as large as the crystal's primitive cell and folds its bands.", "The remaining notes are on the crystal's structure and ground state.", "The competing phase MnSe in space group F-43m has its ions in tetrahedra, and isn't the usual form, which is rock salt.", "r²SCAN can choose the wrong magnetic order, or give one to a crystal that really has none."], "caution": "The crystal's structure or ground state is in some doubt; see the notes after the results.", "structure": {"cell": {"a": 3.775, "b": 11.576, "c": 6.54}, "sites": [["Mn", "2a", 0, 0, 0], ["Mn", "4e", 0.5, 0.2047, 0.0919], ["Se", "2b", 0.5, 0, 0.2523], ["Se", "4d", 0, 0.1849, 0.8098]], "relaxed_in": "r²SCAN", "starting_structure": "a calculated one from the Alexandria database"}, "values": {"band_gap_eV": 2.28, "gap_type": "direct", "least_direct_gap_eV": 2.28}, "measured": ["Measured on MnSe (NaCl type, Fm-3m): band gap 2.5 eV.", "Measured on MnSe (F-43m): band gap 3.4 eV (film)."], "ground_state": {"method": "r²SCAN", "program": "dft", "energy_above_hull_meV_per_atom": 114, "band_gap_eV": 1.34, "magnetic_order": "antiferromagnetic"}, "notes_on_the_results": {"notes": ["The remaining notes are on the crystal's structure and ground state.", "The crystal lies 114 meV per atom above another structure of this formula, a measured one (COD 1010117) in space group F-43m.", "Another structure of this formula, a measured one (COD 1541251) in space group Fm-3m, lies 74 meV per atom below the crystal."]}, "run_times": {"this_property": ["HSE06 single point with band energies (12 atoms, 30 k-points, bands at 7 k-points, spin-polarised): 37 s on 16 vCPUs (AMD EPYC)."]}}